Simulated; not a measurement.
{"material": "amorphous Si₆₁Y₃₉ oxynitride with 20% N", "nominal_atomic_percent": {"N": 12.43, "O": 49.71, "Si": 23.1, "Y": 14.77}, "how_its_cells_were_made": "The learned potential PET-MAD-S 1.6 cooled 6 melts of about 102 atoms (starting temperature 3900 to 4300 K) at 85 to 94 K/ps, with its pressure corrected to DFT's, to 45% of their starting temperature, and then to 300 K in a few ps. VASP, in r²SCAN+rVV10 without spin, then relaxed each glass's atoms and volume at 0 K. Springs kept the hot anions from pairing. So fast a quench leaves more disorder than a real glass has, and the composition may really crystallise or unmix.", "cells": 6, "density": {"method": "The volume that VASP's r²SCAN+rVV10 gave after the learned potential's quench.", "known_error": "It was 4% from the measured density (root mean square) in 45 oxide glasses and dense films.", "g_per_cm3": 3.7}, "thermal_conductivity": {"method": "Calculated by the harmonic theory of Allen and Feldman, in r²SCAN+rVV10 without spin, by our plane-wave PAW DFT code. That relaxed each cell's atoms again at its volume, to 0.003 eV/Å, and found its force constants by perturbation theory, at 500 eV and Γ. They were interpolated to 4×4×4 wavevectors, with the long-ranged forces of the Born charges. A mode's diffusivity sums its couplings to the others by the heat flux, and we gave that sum's delta function a Gaussian's standard deviation of 1.3 to 1.4 meV, which is four spacings of the lower half of the modes. The modes have Bose–Einstein statistics, and the structure is frozen at every temperature. Anharmonicity, the long free paths of sound waves, any electrons' heat and a film's interfaces are left out.", "known_error": "It usually reads low, and it failed its check on films. For about 55 bulk oxide glasses at room temperature, it gave a median 0.8 of the measured value, and 0.65 to 1.1 for eight in ten. About a quarter of those were measured as diffusivities, which we multiplied by our own heat capacities. For 19 oxide and nitride films the median was 0.8 too, but that range was 0.5 to 1.6, and it predicted the changes between one laboratory's films no better than assuming none. In–Zn and In–Ga–Zn oxides read 0.45 to 0.75, and no oxide of Hf or Zr could be checked. Other temperatures are nearly unchecked, and the cold values can be much lower still, as Si₃N₄'s was at 100 K.", "numerical_tests": "In tests on three to fourteen oxide cells each, other k-points, a higher cutoff or HSE06 moved the value at 300 K by under 2%. Twice the atoms moved Al₂O₃'s by 2%, and SiO₂'s by −1 ± 8%. VASP's force constants, with our own sum, agreed within 3% in two cells.", "cautions": ["Some of these results are doubtful; see the notes after them."], "at_300_k_w_per_m_k": 0.778, "its_standard_error_over_the_cells": 0.01, "by_cell_at_300_k_w_per_m_k": {"1": 0.772, "2": 0.824, "3": 0.787, "4": 0.749, "5": 0.76, "6": 0.775}, "thermal_diffusivity_at_300_k_mm2_per_s": 0.376, "by_temperature_w_per_m_k": {"100 K": 0.405, "150 K": 0.551, "200 K": 0.652, "250 K": 0.724, "300 K": 0.778, "400 K": 0.85, "500 K": 0.894, "600 K": 0.922}, "notes_on_the_results": {"cautions": ["In cells 1 and 5, some interpolated modes away from Γ are imaginary, and are left out."]}}, "minimum_thermal_conductivity": {"method": "Cahill and Pohl's formula, for comparison, with the speeds of sound from Voigt's averages of VASP's r²SCAN+rVV10 elastic constants. For those a learned potential proposed how the ions follow a strain.", "known_error": "For about 75 oxides and nitrides, the value at 300 K was a median 1.0 times the measured one, and 0.7 to 1.6 for eight in ten. Such cells' Young's moduli average about a fifth under the measured ones, so the speeds are probably a tenth low.", "longitudinal_and_transverse_speeds_km_per_s": [5.99, 3.28], "at_300_k_w_per_m_k": 1.1, "at_high_temperature_w_per_m_k": 1.3}, "thermodynamics": {"method": "Our harmonic sums over the same r²SCAN+rVV10 modes of our DFT code, at constant volume.", "known_error": "They weren't checked against measurements. They leave out anharmonicity, expansion, the glass transition and the configurational entropy.", "heat_capacity_j_per_g_k": {"100 K": 0.211, "150 K": 0.327, "200 K": 0.421, "250 K": 0.497, "300 K": 0.558, "400 K": 0.646, "500 K": 0.703, "600 K": 0.74}, "vibrational_entropy_at_300_k_j_per_k_and_mole_of_atoms": 16.1, "zero_point_energy_mev_per_atom": 89.5}, "vibrations": {"method": "Our sums over the same harmonic r²SCAN+rVV10 modes and Allen–Feldman diffusivities of our DFT code, with the cells pooled. A participation ratio is 1 where all atoms share a mode's energy equally.", "known_error": "They weren't checked against measurements. In four cells of various glasses, VASP's wavenumbers agreed within about 5 cm⁻¹ (root mean square). So small a cell describes the lowest band poorly, and overstates a localised mode's participation ratio.", "columns": ["per cent of the modes", "their mean diffusivity in mm²/s", "per cent of the conductivity at 300 K", "their mean participation ratio at Γ", "per cent of the infrared intensity at Γ, by the Born charges of every cell"], "by_wavenumber_per_cm": {"0 to 100": [6.1, 0.788, 19.2, 0.23, 0.7], "100 to 200": [15.4, 0.518, 31.0, 0.33, 3.6], "200 to 300": [14.3, 0.363, 18.7, 0.43, 6.3], "300 to 400": [13.0, 0.278, 11.7, 0.41, 7.0], "400 to 500": [11.6, 0.281, 9.1, 0.4, 10.7], "500 to 600": [8.6, 0.243, 5.0, 0.33, 8.5], "600 to 700": [4.8, 0.15, 1.4, 0.22, 4.1], "700 to 800": [4.8, 0.118, 0.9, 0.18, 6.3], "800 to 900": [6.5, 0.13, 1.0, 0.15, 16.1], "900 to 1000": [6.9, 0.189, 1.2, 0.17, 18.5], "1000 to 1100": [5.5, 0.195, 0.7, 0.12, 12.8], "1100 to 1200": [2.3, 0.174, 0.2, 0.06, 5.2], "1200 to 1300": [0.1, 0.029, 0.0, 0.03, 0.1], "1300 to 1400": [0.1, 0.014, 0.0, 0.01, 0.2]}}, "dielectric_response": {"method": "Perturbation theory in r²SCAN+rVV10 by our DFT code, on a shifted 2×2×2 mesh, with the ions' part from the harmonic modes at Γ. One soft mode can dominate that part in a cell, so these are medians over every cell.", "known_error": "These weren't themselves checked against measurements. In 356 oxide cells both constants were a median 2% above those of a method in VASP, whose static constant erred by about 25% against measured oxides. That one was 1.6 to 1.8 times too high for five of nine films with much La or Zr, and only 0.4 to 0.6 of the four highest measured constants, those of Nb₂O₅, SrTa₂O₆, LaLuO₃ and a bismuth borate.", "electronic_dielectric_constant": 3.26, "static_dielectric_constant": 10.6, "mean_born_charges_e": {"N": -2.31, "O": -1.99, "Si": 3.19, "Y": 3.66}}, "run_times": ["r²SCAN+rVV10 relaxation, perturbation theory with a field and Allen–Feldman sums in our DFT code, 6 runs (98 to 103 atoms): 426 to 530 s each on 16 vCPUs (AMD EPYC)."]}